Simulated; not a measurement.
{"formula": "C4H8N2O4", "space_group": "Pbca", "property": "spin–orbit splittings at the band edges", "method": {"name": "r²SCAN with spin–orbit coupling", "program": "dft", "known_error": "In our tests on 11 semiconductors with no atom heavier than tellurium, r²SCAN's split-off energies were typically 5% under the measured ones (in Carrier and Wei, arXiv:cond-mat/0403409), while its gaps are usually too narrow, and its spin splittings have had only one test against measurement (Sakano et al., arXiv:1205.3005)."}, "notes": ["The bands, and so the gap, were made self-consistent with spin–orbit coupling, with no atom moved.", "The crystal has an inversion, which with time reversal keeps every level twofold, so no band's spins are split.", "The remaining notes are on the crystal's structure and ground state.", "In a crystal of molecules, the gap in r²SCAN+rVV10 was typically 35 to 45% narrower than by G₀W₀ in our tests."], "structure": {"cell": {"a": 6.352, "b": 7.157, "c": 12.658}, "sites": [["C", "8c", 0.0457, 0.0187, 0.0548], ["C", "8c", 0.1247, 0.6684, 0.2941], ["H", "8c", 0.0275, 0.6063, 0.6041], ["H", "8c", 0.1288, 0.7271, 0.9432], ["H", "8c", 0.1708, 0.5569, 0.1126], ["H", "8c", 0.2198, 0.7111, 0.7701], ["O", "8c", 0.0688, 0.5465, 0.23], ["O", "8c", 0.2411, 0.5638, 0.0423], ["N", "8c", 0.0741, 0.6672, 0.396]], "relaxed_in": "r²SCAN+rVV10", "starting_structure": "a measured one from the Crystallography Open Database"}, "values": {"r²SCAN_gap_without_the_coupling_eV": 5.19, "r²SCAN_gap_with_the_coupling_eV": 5.19, "valence_top_at": "Γ", "conduction_bottom_at": "Γ", "valence_spin_splitting_meV": 0, "valence_spin_splitting_coefficient_α_eV_Å": 0, "conduction_spin_splitting_meV": 0, "conduction_spin_splitting_coefficient_α_eV_Å": 0}, "ground_state": {"method": "r²SCAN+rVV10", "program": "dft", "energy_above_hull_meV_per_atom": 172, "magnetic_order": "none"}, "notes_on_the_results": {"notes": ["Without the coupling, neither edge is a threefold level that lies clear of the other bands, so no split-off energy is given."]}, "run_times": {"this_property": ["r²SCAN single point, 2 runs (72 atoms): 9 s (18 k-points) and 18 s (72 k-points) on 16 vCPUs (Intel Xeon).", "r²SCAN single point with band energies, 2 runs (72 atoms, 18 k-points): 4 s (bands at 4 k-points) and 26 s (bands at 48 k-points) on 16 vCPUs.", "r²SCAN+SOC single point with band energies (72 atoms, 18 k-points, with a search for the band edges over many further k-points): 18 s on 16 vCPUs (AMD EPYC).", "Together these used 20 vCPU-minutes."]}}